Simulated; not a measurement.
{"formula": "KPt2S3", "space_group": "R-3m", "property": "refractive index and optical absorption", "method": {"name": "r²SCAN by independent particles, moved to HSE06's gap, without excitons, local fields, phonons or spin–orbit coupling", "program": "dft", "known_error": "In our tests on 54 crystals with direct gaps over 1.2 eV, it missed the refractive index measured below the gap by 3% on average, while Abbe numbers were about a quarter too high, and absorption near the edge was often only half the measured."}, "notes": ["If p, d or f levels of Pt form a band edge, spin–orbit coupling mixes them, which can brighten a weak or forbidden transition, though not one that parity forbids, and can shrink the spread between polarisations.", "The onsets share the error of HSE06's gap. In our tests on nine compounds of Pd, Pt or Ir without moments, none an oxide, fluoride or chloride, HSE06 missed the measured gap by 0.3 eV on average, either way.", "Coordinates of k are in the reciprocal axes of the conventional cell.", "The remaining notes are on the crystal's structure and ground state.", "The gap in r²SCAN is typically 20 to 30% too narrow, by our tests."], "caution": "Some of these results are doubtful; see the notes after them.", "values": {"refractive_index_at_long_wavelengths": 2.73, "electronic_permittivity": 7.47, "refractive_index_at_589_nm": 3.21, "refractive_index_at_589_nm_by_polarisation": {"across c": 3.46, "along c": 2.65}, "birefringence_at_long_wavelengths": 0.627, "birefringence_at_589_nm": 0.808, "abbe_number": null, "onset_of_direct_absorption_at_1_per_μm_eV": 2.15, "onset_above_band_gap_eV": 0.03, "onset_of_direct_absorption_at_10_per_μm_eV": 2.56, "direct_absorption_at_589_nm_per_μm": 0, "efficiency_of_an_ideal_solar_cell_0.5_μm_thick_by_direct_absorption_percent": 19.0}, "structure": {"cell": {"a": 7.087, "c": 19.208}, "sites": [["K", "6c", 0, 0, 0.194], ["Pt", "3a", 0, 0, 0], ["Pt", "9e", 0.5, 0, 0], ["S", "18h", 0.1704, 0.8296, 0.0613]], "relaxed_in": "r²SCAN", "starting_structure": "a measured one from the Crystallography Open Database"}, "ground_state": {"method": "r²SCAN", "program": "dft", "energy_above_hull_meV_per_atom": 0, "magnetic_order": "none"}, "notes_on_the_results": {"notes": ["Every transition is moved up by 0.70 eV, which makes the least direct gap 2.12 eV, as in HSE06. That is also its band gap.", "The transition across r²SCAN's least direct gap, at the zone-boundary point k = (0, 0.5, 1), is weak: its Kane energy 2|p|²/m is 0.27 eV, as a mean over polarisations (0.06 across c and 0.69 along c). The first transition at that point whose mean Kane energy is 1 eV or more lies 0.43 eV higher.", "Some polarisation reaches 1 per μm at 2.12 eV, and at 2.24 eV all of them do, a spread of 0.12 eV. By axis, it is first reached at 2.24 eV across c and 2.12 eV along c.", "Up to 9 eV, the mean ε₂, smoothed, has peaks of 9.6 at 3.4 eV and 6.8 at 7.2 eV.", "The mean index rises by 0.5944 from 656 to 486 nm, for an Abbe number of 3.7, which doesn't count, since the crystal absorbs at or near those wavelengths.", "Sunlight (AM1.5G) offers 12.2 mA/cm² above the band gap of 2.12 eV, of which a film 500 nm thick on a mirror, with no reflection at its front, absorbs 11.4. With only the radiative loss of a perfect absorber with that gap, a film's efficiency would be 19.0%.", "Spin–orbit coupling, which is left out, narrows the least direct gap by 0.09 eV, and may move the onsets by as much. The absorption at 589 nm could then be much stronger."]}, "run_times": {"this_property": ["HSE06 single point (12 atoms, 4×4×4 k-mesh): 17 s on 16 vCPUs (AMD EPYC).", "r²SCAN single point with independent-particle optics, 2 runs (12 atoms, 4×4×4 k-mesh): 16 s (1 k-point for the optics, 38 empty bands) and 6.4 min (72 empty bands) on 4 vCPUs (AMD EPYC).", "Together these used 31 vCPU-minutes."]}}